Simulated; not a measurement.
{"formula": "C12H6Li2O4", "space_group": "P2_1/c", "property": "point defect", "of": {"defect": "N on O's site", "site": ["O", "4e", 0.0776, 0.0351, 0.6913]}, "method": {"name": "HSE06 supercell at one k-point, with the atoms held where r²SCAN+rVV10 left them after a search in PBEsol, and corrected for its size", "program": "VASP 6.6.1, with our DFT code for the band gap and the permittivities, and pydefect 0.10.1 for the correction"}, "notes": ["Only the nearest neighbours are listed, so longer bonds may be left out.", "The remaining notes are on the crystal's structure and ground state.", "The gap in r²SCAN+rVV10 is typically 20 to 30% too narrow, by our tests."], "caution": "Some of these results are doubtful; see the notes after them.", "values": {"host_band_gap_eV": 3.26, "stable_charges": [0, -1], "transition_levels": [{"charges": "0/-1", "above_valence_band_eV": 2.7, "below_conduction_band_eV": 0.57}]}, "structure": {"cell": {"a": 10.192, "b": 5.347, "c": 8.355, "beta": 100.76}, "sites": [["Li", "4e", 0.014, 0.1144, 0.147], ["H", "4e", 0.2732, 0.1774, 0.208], ["H", "4e", 0.2979, 0.6449, 0.4416], ["H", "4e", 0.497, 0.0545, 0.1673], ["C", "4e", 0.1401, 0.611, 0.1127], ["C", "4e", 0.2713, 0.5258, 0.0759], ["C", "4e", 0.3281, 0.2032, 0.6391], ["C", "4e", 0.3415, 0.6792, 0.9892], ["C", "4e", 0.4533, 0.2288, 0.1177], ["C", "4e", 0.4711, 0.6146, 0.9668], ["O", "4e", 0.0776, 0.0351, 0.6913], ["O", "4e", 0.1005, 0.6716, 0.5683]], "relaxed_in": "r²SCAN+rVV10", "starting_structure": "a measured one from the Crystallography Open Database"}, "ground_state": {"method": "r²SCAN+rVV10", "program": "our DFT code", "energy_above_hull_meV_per_atom": 140, "magnetic_order": "none"}, "notes_on_the_results": {"notes": ["Charges from +1 to −1 were calculated, in a supercell of 96 atoms whose images lie 9.9 Å apart. There, at one mean-value k-point, away from Γ, VASP relaxed ten defect structures with PBEsol, and then, with r²SCAN+rVV10, the best at each charge that the defect held. A relaxation stops, often at its first step in the second functional, once it is predicted to gain under 4 meV more in the first or 8 meV in the second, and that gain is counted. One that runs out of steps may have up to 50 meV left. The size correction (after Kumagai and Oba) uses a static permittivity of 3.3 to 5.7 by axis. Of two sites it is on the one that is lowest at a charge of −1, by 0.06 eV in PBEsol. Its other charges were started only there, and on another site its levels may differ.", "VASP then ran HSE06 on two of the defect's structures and on the perfect cell, with the atoms held. Those are the states that were stable in r²SCAN or might become so, and the hybrid hasn't tested any other charge. The valence-band top is the perfect cell's highest level, moved by r²SCAN's step from its k-point to the true top, and the gap of 3.3 eV is HSE06's by our DFT code.", "As the Fermi level rises through the gap, the defect's charge goes from 0 to −1. (0/−1) lies 2.70 eV above the valence-band top and 0.57 eV below the conduction-band bottom. No positive state was found to be stable in the gap.", "Counting from the valence-band top, the study from r²SCAN+rVV10's energies, in the same gap, has (0/−1) at 2.68 eV.", "At a charge of −1, it has 1 C at 1.27 Å, where O had 1 C at 1.27 Å. At a charge of 0, with one unpaired electron and 79% of the atoms' spin on one N, it has 1 C at 1.30 Å, where O had 1 C at 1.27 Å.", "HSE06 often makes so wide a gap too narrow, by a few tenths of an eV or, in the widest, by over 2 eV, so levels may lie further from one edge or both than is given, and one just inside the true gap may be missed.", "The remaining notes are on the crystal's structure and ground state.", "Its volume ends 5% smaller than in the measured structure from which it began."], "on_the_method": {"known_error": "Only two deep acceptors' levels were checked, which were 0.06 and 0.13 eV deeper than measured."}}, "run_times": {"this_property": ["Our DFT code, r²SCAN single point, 2 runs (48 atoms): 7 s (24 k-points) and 11 s (96 k-points) on 16 vCPUs (AMD EPYC).", "Our DFT code, r²SCAN single point with band energies, 3 runs (48 atoms, 24 k-points): from 14 s (bands at 48 k-points) to 15 s (bands at 74 k-points) on 16 vCPUs (AMD EPYC), summing to 43 s.", "Our DFT code, HSE06 single point with band energies (48 atoms, 30 k-points, bands at 3 k-points): 6.1 min on 16 vCPUs (Intel Xeon).", "Our DFT code, r²SCAN single point with band energies (48 atoms, 50 k-points, bands at 4 k-points): 14 s on 16 vCPUs (Intel Xeon).", "Our DFT code, r²SCAN DFPT Γ-point phonons, permittivity and Born charges with their ground state (48 atoms, 36 k-points, further k-points of its own for the field's response): 3.9 min on 16 vCPUs (Intel Xeon).", "pydefect, finite-size charge corrections, 10 runs: 3 to 4 s each on 4 vCPUs, summing to 32 s.", "Its runs, timed or not, include those on the perfect crystal, and the semilocal search for the defect's structures."]}}